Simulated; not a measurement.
{"material": "amorphous Ti₆₂Pb₃₈ oxide", "family": "optical oxide films and glasses", "design": {"base": "Ti", "second": "Pb", "second_percent": 38, "third": null, "third_percent": 0, "fourth": null, "fourth_percent": 0}, "nominal_atomic_percent": {"O": 61.83, "Pb": 14.5, "Ti": 23.66}, "method": "One cell of this glass, which learned potentials quenched from the melt and DFT then relaxed. One cell's values scatter about the glass's. Springs kept the hot anions from pairing. So fast a quench leaves more disorder than a real glass has, and the composition may really crystallise or unmix. VASP then calculated the cells in r²SCAN+rVV10 at one k-point, without spin. A cell counts as relaxed if no force is over 0.15 eV/Å. A learned potential proposes how the ions follow a strain or a field, and directions in which it slides are pinned. That can leave one cell's modulus a fifth too high. The moduli are Voigt's averages, an upper bound. Neighbours are counted within 1.32 times the cation's usual distance to its three nearest anions, and their means are over the cations. The mean bond length averages each kind of bond's median. The formation energy is from the elements' crystals and molecules, whose runs had their own cutoff and k-meshes, with no correction. The electrons' responses are plain r²SCAN's. The spectrum is of independent electrons on a finer mesh, with the empty bands raised by HSE06's shift. Tauc's line is fitted where α is 30,000 to 200,000 per cm, and no gap is given where it ends well below the cells' lowest transitions. The index is at 633 nm, from ε∞ in a finite field, with that spectrum's dispersion.", "check_against_measurements": {"summary": "Against measurements on dense films and bulk glasses of oxides and oxynitrides, this method's mean error, and its root-mean-square error in a change, were: density 1% low and 5% (45 cases); Young's modulus 18% low and 21% (29 cases); index 1% high and 3% (34 cases); dielectric constant κ 3% low and 37% (76 cases); Tauc gap 13% low and 23% (31 cases, and 1 with no value). Over amorphous materials of all sorts, they were 1% high and 2% for 50 bond lengths, and 1% high and 13% for 53 coordination numbers. No formation energy or thermal conductivity was compared.", "properties": {"density": {"bar": "met", "least_change_taken_as_resolved": "12%"}, "Young's modulus": {"bar": "missed, with an error in a change of 21% (23% among films), against a bar of 11% and 64% for predicting no change", "least_change_taken_as_resolved": "26%"}, "refractive index": {"bar": "missed, with an error in a change of 4.1% among films, against a bar of 3.5% and 19% for predicting no change", "least_change_taken_as_resolved": "7%"}, "dielectric constant κ": {"bar": "missed, with an error in a change of 37% (45% among films), against a bar of 15% and 90% for predicting no change", "least_change_taken_as_resolved": "57%"}, "Tauc gap": {"bar": "missed, with an error in a change of 23%, against a bar of 9% and 39% for predicting no change", "least_change_taken_as_resolved": "26%"}, "mean bond length": {"bar": "missed, with an error in a change of 2.7% among films, against a bar of 2% and 22% for predicting no change", "least_change_taken_as_resolved": "4%"}, "mean coordination number": {"bar": "missed, with an error in a change of 13% (15% among films), against a bar of 10% and 69% for predicting no change", "least_change_taken_as_resolved": "17%"}}}, "atoms_in_the_cell": {"O": 62, "Pb": 14, "Ti": 24}, "density_g_per_cm3": 5.81, "youngs_modulus_gpa": 69.212, "mean_coordination": 5.605, "mean_bond_length_angstrom": 2.152, "formation_energy_ev_per_atom": -2.76, "static_dielectric_constant": 25.924, "refractive_index": 2.352, "tauc_gap_ev": 3.624, "bulk_modulus_gpa": 65.063, "shear_modulus_gpa": 26.163, "electronic_dielectric_constant": 5.176, "hse06_gap_between_levels_at_gamma_ev": 3.549, "failures": [], "structure_from_the_learned_potential": {"cubic_cell_side_angstrom": 11.322, "positions_angstrom": {"O": [[9.201, 2.9, 0.417], [6.976, 11.143, 1.77], [6.412, 8.831, 0.374], [2.167, 8.225, 3.909], [4.949, 4.36, 0.443], [5.442, 2.278, 2.21], [1.209, 8.307, 8.735], [4.746, 8.359, 5.217], [0.434, 2.035, 1.687], [5.077, 4.266, 9.067], [3.435, 8.427, 7.425], [0.546, 2.502, 10.619], [4.025, 10.779, 8.07], [3.577, 2.029, 9.37], [8.155, 6.583, 5.251], [10.376, 10.092, 7.782], [0.87, 5.703, 8.661], [3.484, 10.417, 4.992], [1.386, 0.736, 4.334], [3.033, 1.494, 6.326], [3.539, 2.748, 3.898], [0.396, 10.336, 2.412], [9.156, 5.246, 9.549], [10.767, 5.58, 4.115], [9.71, 1.0, 9.708], [3.33, 9.256, 10.309], [0.108, 4.988, 0.702], [3.613, 6.834, 9.416], [9.031, 1.785, 6.482], [8.467, 3.837, 4.495], [7.474, 5.478, 0.667], [10.022, 7.345, 7.806], [0.065, 11.075, 11.23], [10.472, 8.639, 5.462], [2.356, 4.553, 10.595], [5.951, 7.186, 7.357], [11.096, 8.188, 0.789], [4.855, 0.19, 0.286], [2.19, 4.292, 2.31], [3.581, 5.654, 7.167], [6.549, 7.207, 2.647], [9.674, 0.461, 1.677], [9.41, 9.708, 10.545], [5.254, 0.598, 4.278], [1.42, 7.309, 6.296], [6.01, 6.653, 10.029], [5.822, 1.718, 7.337], [1.487, 9.88, 6.541], [1.284, 11.074, 8.951], [5.106, 9.684, 2.747], [10.925, 2.631, 4.176], [3.161, 2.64, 0.65], [9.938, 0.221, 4.22], [10.094, 4.658, 6.779], [8.805, 9.306, 2.057], [7.292, 9.792, 4.04], [4.403, 7.159, 0.83], [7.813, 1.421, 3.759], [5.028, 5.008, 2.822], [6.182, 10.184, 6.451], [3.295, 0.326, 2.532], [5.861, 9.172, 9.178]], "Pb": [[1.335, 4.131, 4.468], [7.609, 3.783, 10.355], [11.195, 7.841, 3.489], [6.061, 2.726, 4.502], [9.471, 4.615, 1.87], [1.358, 6.758, 10.971], [7.675, 0.523, 7.629], [5.785, 6.349, 4.887], [2.517, 0.603, 11.041], [6.858, 10.863, 10.749], [2.765, 9.403, 2.036], [0.731, 0.733, 6.695], [8.405, 8.545, 6.311], [8.189, 7.283, 10.473]], "Ti": [[0.053, 0.719, 3.028], [10.361, 9.766, 0.958], [3.958, 3.545, 2.178], [4.155, 1.257, 7.765], [3.209, 0.952, 4.381], [2.251, 6.711, 7.822], [3.854, 3.634, 10.383], [9.294, 2.068, 4.773], [10.387, 5.641, 8.267], [2.792, 8.793, 5.508], [10.499, 1.627, 0.106], [4.828, 8.038, 10.585], [6.83, 8.937, 2.235], [0.062, 8.676, 7.049], [2.483, 9.71, 8.708], [9.363, 5.225, 5.204], [4.948, 5.965, 8.472], [5.69, 5.871, 1.317], [8.465, 11.186, 2.963], [10.562, 10.759, 9.548], [5.469, 10.087, 4.652], [1.297, 3.615, 0.663], [5.152, 0.464, 2.025], [5.265, 8.977, 7.506]]}}, "structure_relaxed_by_dft": {"cubic_cell_side_angstrom": 11.295, "positions_angstrom": {"O": [[9.198, 2.908, 0.48], [6.964, 11.121, 1.785], [6.423, 8.832, 0.376], [2.11, 8.187, 3.924], [4.948, 4.37, 0.441], [5.419, 2.269, 2.219], [1.214, 8.274, 8.74], [4.715, 8.323, 5.207], [0.502, 1.959, 1.618], [5.129, 4.255, 9.046], [3.436, 8.39, 7.42], [0.524, 2.543, 10.564], [4.006, 10.757, 8.024], [3.588, 2.027, 9.314], [8.15, 6.609, 5.231], [10.344, 10.049, 7.767], [0.888, 5.675, 8.685], [3.447, 10.368, 4.962], [1.333, 0.712, 4.298], [2.973, 1.477, 6.289], [3.511, 2.712, 3.884], [0.379, 10.265, 2.361], [9.17, 5.233, 9.595], [10.76, 5.568, 4.181], [9.689, 1.048, 9.659], [3.314, 9.25, 10.273], [0.14, 4.983, 0.723], [3.635, 6.833, 9.408], [9.041, 1.763, 6.436], [8.436, 3.861, 4.527], [7.461, 5.474, 0.69], [10.019, 7.294, 7.811], [0.051, 11.045, 11.183], [10.494, 8.615, 5.453], [2.387, 4.549, 10.557], [5.971, 7.188, 7.355], [10.957, 8.136, 0.665], [4.854, 0.21, 0.283], [2.204, 4.254, 2.289], [3.609, 5.636, 7.178], [6.547, 7.193, 2.661], [9.644, 0.464, 1.67], [9.31, 9.763, 10.507], [5.204, 0.586, 4.273], [1.435, 7.276, 6.32], [6.006, 6.652, 10.027], [5.763, 1.723, 7.172], [1.497, 9.832, 6.579], [1.262, 11.061, 8.925], [5.104, 9.661, 2.741], [10.845, 2.624, 3.981], [3.175, 2.626, 0.623], [9.9, 0.215, 4.204], [10.058, 4.609, 6.816], [8.784, 9.287, 2.064], [7.281, 9.779, 4.049], [4.411, 7.177, 0.844], [7.765, 1.429, 3.762], [5.028, 4.999, 2.824], [6.157, 10.164, 6.429], [3.272, 0.287, 2.504], [5.845, 9.175, 9.178]], "Pb": [[1.332, 4.058, 4.431], [7.591, 3.773, 10.382], [11.129, 7.817, 3.457], [5.982, 2.702, 4.614], [9.471, 4.662, 1.911], [1.374, 6.779, 10.993], [7.642, 0.567, 7.605], [5.797, 6.302, 4.865], [2.544, 0.562, 11.049], [6.89, 10.88, 10.721], [2.772, 9.315, 2.043], [0.653, 0.695, 6.637], [8.375, 8.6, 6.24], [8.22, 7.318, 10.425]], "Ti": [[0.029, 0.705, 2.956], [10.314, 9.743, 0.928], [3.977, 3.541, 2.156], [4.112, 1.256, 7.701], [3.159, 0.922, 4.343], [2.279, 6.662, 7.845], [3.877, 3.615, 10.346], [9.246, 2.089, 4.715], [10.382, 5.59, 8.297], [2.764, 8.734, 5.522], [10.47, 1.648, 0.095], [4.818, 8.053, 10.56], [6.838, 8.916, 2.221], [0.051, 8.594, 7.072], [2.455, 9.703, 8.661], [9.348, 5.239, 5.251], [4.991, 5.961, 8.479], [5.692, 5.878, 1.324], [8.436, 11.149, 2.996], [10.523, 10.77, 9.51], [5.416, 10.047, 4.646], [1.32, 3.609, 0.617], [5.147, 0.459, 2.029], [5.257, 8.953, 7.501]]}}, "run_times": ["melt and quench on the learned potential PET-MAD-S 1.6 (with VASP's single points, to correct its pressure), 6 runs (100 to 102 atoms): 4,233 to 8,040 s each on 4 vCPUs (AMD EPYC, Intel Xeon).", "r²SCAN+rVV10 relaxation in VASP, 6 runs (100 to 102 atoms): 534 to 1,602 s each on 16 vCPUs (AMD EPYC, Intel Xeon).", "r²SCAN response to a field in VASP, 4 runs (100 to 102 atoms): 1,250 to 3,125 s each on 16 vCPUs (AMD EPYC, Intel Xeon).", "r²SCAN response to a field in VASP (again, by damped steps, as the Born charges had missed their sum rule), 4 runs (100 to 102 atoms): 1,777 to 4,418 s each on 16 vCPUs (AMD EPYC, Intel Xeon).", "r²SCAN+rVV10 force constants in VASP, 4 runs (100 to 102 atoms): 792 to 1,994 s each on 16 vCPUs (AMD EPYC, Intel Xeon).", "r²SCAN+rVV10 elastic constants in VASP, 6 runs (100 to 102 atoms): 1,396 to 2,723 s each on 16 vCPUs (AMD EPYC, Intel Xeon).", "HSE06 levels in VASP, 4 runs (100 to 102 atoms): 339 to 917 s each on 16 vCPUs (AMD EPYC, Intel Xeon).", "r²SCAN optical spectrum in VASP, 4 runs (100 to 102 atoms): 781 to 1,678 s each on 16 vCPUs (AMD EPYC, Intel Xeon)."]}